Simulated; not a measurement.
{"material": "amorphous Si₀.₈Al₀.₂O₁.₃₈N₀.₃₅ on monolayer MoS₂", "family": "amorphous insulators on monolayer channels", "design": {"channel": "MoS2", "host": "Si", "guest": "Al", "share": 0.2, "nitrogen": 0.2}, "what": "one cell of amorphous Si₀.₈Al₀.₂O₁.₃₈N₀.₃₅", "formula": "Al9N15O61Si35", "method": "Quenched from the melt with the learned potential PET-MAD, which also gave the vibrations, and relaxed with its cell in r²SCAN (our DFT code). The gap with vibrations is from one snapshot, so its difference from the gap at rest is noisy. A gap is at Γ. It passes over one filled level for every 20 anions, and up to as many empty ones that are spread over fewer than ten atoms. The optical permittivity is from r²SCAN in VASP.", "check_against_measurements": {"summary": "This method failed its check, against 20 barriers for holes by photoemission on MoS₂ and WS₂ of one or more layers. A change of insulator was 1.31 eV off (root mean square), where 0.5 was allowed and predicting no change gives 1.28. The values were 1.0 eV off, and the worst, one each of TiO₂ and ZnO, 2.5 eV. Three changes of channel on silica were 0.95 eV off, against 0.57. Six conduction edges by internal photoemission were from 0.4 eV too low to 1.4 eV too high. These figures are from before hydrogen was tethered to the anions in the melt. The channel's gap, which the barrier for electrons subtracts, is unchecked, as are the density, the permittivity and the bonds.", "properties": {}}, "caveats": ["By our own rule, a cell is partly crystallised if its cations' strongest Bragg peak is over half a perfect crystal's. Glassy ones have 0.15 to 0.4 of it, and some lie between.", "The hybrid's gaps of these glasses can miss those of real films by about 2 eV either way. Silica's is 9.9 eV against a measured 8.9 (Afanas'ev and Stesmans, 2000)."], "quench_ps": 13.8, "partly_crystallised": false, "density_g_cm3": 2.263, "optical_permittivity_zz": 2.36, "gap_ev": {"r2scan": 4.484, "hse06": 5.406, "dielectric_dependent_pbe0": 7.704, "dielectric_dependent_pbe0_with_vibrations": 7.676}, "cations": {"Al": {"anions_around": 4.0, "median_bond_angstrom": 1.799}, "Si": {"anions_around": 3.971, "median_bond_angstrom": 1.638}}, "largest_force_left_ev_angstrom": 0.028, "structure_from_learned_potential": {"lattice_angstrom": [[12.078, 0.0, 0.0], [0.0, 12.078, 0.0], [0.0, 0.0, 12.078]], "sites_fractional": [["O", 0.9423, 0.5583, 0.2267], ["O", 0.3391, 0.746, 0.3346], ["O", 0.0566, 0.671, 0.0878], ["O", 0.6026, 0.2012, 0.8665], ["Si", 0.3535, 0.0978, 0.3352], ["O", 0.2585, 0.0547, 0.9174], ["Si", 0.4058, 0.2638, 0.4864], ["O", 0.762, 0.2671, 0.7219], ["Al", 0.1619, 0.5092, 0.7763], ["N", 0.6639, 0.0412, 0.4378], ["O", 0.584, 0.5509, 0.817], ["O", 0.4625, 0.3611, 0.7027], ["Si", 0.5274, 0.6716, 0.5751], ["O", 0.974, 0.9274, 0.7408], ["Si", 0.9523, 0.6055, 0.795], ["O", 0.3621, 0.2409, 0.8603], ["Si", 0.5286, 0.4285, 0.6019], ["Al", 0.2382, 0.9237, 0.8751], ["Si", 0.6063, 0.1194, 0.5478], ["Si", 0.2018, 0.9549, 0.49], ["Si", 0.3613, 0.8487, 0.6388], ["O", 0.8715, 0.1686, 0.3064], ["Si", 0.1968, 0.3494, 0.6312], ["Si", 0.9934, 0.2386, 0.3311], ["O", 0.0161, 0.8707, 0.0438], ["Si", 0.5936, 0.967, 0.317], ["Si", 0.7018, 0.115, 0.1154], ["O", 0.8004, 0.846, 0.1279], ["Al", 0.2154, 0.7481, 0.4066], ["O", 0.4413, 0.1327, 0.0178], ["O", 0.6232, 0.8672, 0.7601], ["Si", 0.7946, 0.0255, 0.9521], ["N", 0.9388, 0.7773, 0.2604], ["N", 0.9748, 0.7283, 0.8743], ["O", 0.3673, 0.2306, 0.3637], ["O", 0.1141, 0.008, 0.5732], ["Si", 0.7006, 0.7956, 0.6745], ["Si", 0.2895, 0.7284, 0.8436], ["N", 0.281, 0.8511, 0.5286], ["O", 0.5051, 0.6383, 0.2545], ["O", 0.4974, 0.0104, 0.8488], ["O", 0.4076, 0.6816, 0.8897], ["Si", 0.3792, 0.361, 0.8067], ["Si", 0.9065, 0.8406, 0.8153], ["N", 0.9036, 0.9406, 0.4772], ["O", 0.4756, 0.5479, 0.5842], ["O", 0.0385, 0.2031, 0.4503], ["N", 0.8823, 0.34, 0.544], ["O", 0.2726, 0.0983, 0.2255], ["O", 0.966, 0.3674, 0.3369], ["O", 0.7905, 0.1, 0.844], ["Si", 0.1888, 0.1804, 0.163], ["Si", 0.4845, 0.571, 0.9008], ["O", 0.2471, 0.3818, 0.7577], ["O", 0.9229, 0.1288, 0.6227], ["O", 0.4751, 0.0461, 0.3215], ["O", 0.6977, 0.2235, 0.5207], ["O", 0.0366, 0.5099, 0.841], ["N", 0.63, 0.082, 0.6807], ["O", 0.7569, 0.4397, 0.1804], ["Si", 0.7657, 0.9262, 0.4601], ["Si", 0.0285, 0.6629, 0.2215], ["O", 0.1296, 0.8856, 0.3891], ["N", 0.6674, 0.4342, 0.6214], ["Si", 0.7854, 0.7814, 0.2505], ["O", 0.6752, 0.2836, 0.3152], ["Al", 0.9362, 0.1079, 0.1811], ["O", 0.4916, 0.3642, 0.4892], ["O", 0.995, 0.5276, 0.4783], ["N", 0.304, 0.8486, 0.768], ["O", 0.1498, 0.479, 0.6218], ["O", 0.5251, 0.8555, 0.2814], ["O", 0.2354, 0.625, 0.7817], ["O", 0.4392, 0.7405, 0.6459], ["O", 0.7096, 0.8777, 0.5697], ["O", 0.0056, 0.6316, 0.67], ["Si", 0.4697, 0.7406, 0.3314], ["Si", 0.9095, 0.4354, 0.4403], ["Si", 0.0752, 0.5868, 0.566], ["Si", 0.0683, 0.7557, 0.9822], ["O", 0.6495, 0.0458, 0.0038], ["N", 0.2273, 0.2316, 0.0477], ["O", 0.5304, 0.5738, 0.0243], ["Al", 0.9759, 0.992, 0.6088], ["Si", 0.3152, 0.1666, 0.965], ["N", 0.6543, 0.6729, 0.6357], ["Al", 0.7331, 0.1702, 0.3734], ["O", 0.0875, 0.2765, 0.6424], ["Al", 0.524, 0.5433, 0.1582], ["O", 0.4791, 0.1595, 0.5338], ["O", 0.53, 0.7199, 0.4507], ["O", 0.1594, 0.6675, 0.5137], ["Al", 0.9879, 0.8939, 0.3616], ["Si", 0.5481, 0.9727, 0.7296], ["O", 0.2922, 0.2987, 0.5561], ["Si", 0.6968, 0.1657, 0.7745], ["O", 0.6633, 0.0572, 0.2281], ["N", 0.8352, 0.086, 0.073], ["Si", 0.5383, 0.1037, 0.9327], ["O", 0.2744, 0.0529, 0.4319], ["O", 0.8379, 0.9075, 0.9158], ["O", 0.4534, 0.9538, 0.639], ["O", 0.967, 0.975, 0.2275], ["Si", 0.9327, 0.8694, 0.1462], ["O", 0.5442, 0.4068, 0.1888], ["O", 0.8176, 0.7819, 0.7357], ["O", 0.7462, 0.6531, 0.2408], ["Si", 0.6595, 0.3453, 0.1998], ["N", 0.7262, 0.8725, 0.3368], ["Si", 0.8135, 0.5358, 0.2558], ["Al", 0.6948, 0.5549, 0.7237], ["O", 0.3989, 0.4621, 0.889], ["O", 0.8282, 0.56, 0.7807], ["O", 0.1312, 0.6743, 0.2993], ["Si", 0.752, 0.327, 0.6023], ["O", 0.8037, 0.4963, 0.3852], ["N", 0.0594, 0.1923, 0.2157], ["N", 0.1981, 0.7909, 0.9411], ["O", 0.6733, 0.2443, 0.1074], ["Si", 0.9811, 0.2335, 0.5708]]}, "structure_after_r2scan": {"lattice_angstrom": [[11.74, 0.086, 0.178], [0.086, 12.394, -0.347], [0.178, -0.347, 12.176]], "sites_fractional": [["O", 0.9575, 0.5623, 0.224], ["O", 0.3454, 0.6895, 0.3647], ["O", 0.0566, 0.6816, 0.078], ["O", 0.6011, 0.2056, 0.8664], ["Si", 0.3608, 0.0863, 0.323], ["O", 0.26, 0.0565, 0.9074], ["Si", 0.4051, 0.2564, 0.488], ["O", 0.7551, 0.2664, 0.7152], ["Al", 0.167, 0.5178, 0.7748], ["N", 0.6516, 0.0292, 0.445], ["O", 0.5847, 0.5402, 0.8267], ["O", 0.4592, 0.3525, 0.7059], ["Si", 0.5325, 0.6494, 0.5755], ["O", 0.9712, 0.9317, 0.731], ["Si", 0.9516, 0.6148, 0.7983], ["O", 0.352, 0.2453, 0.8594], ["Si", 0.5218, 0.423, 0.6099], ["Al", 0.2461, 0.9243, 0.8713], ["Si", 0.6032, 0.1162, 0.5527], ["Si", 0.2025, 0.9535, 0.4811], ["Si", 0.3637, 0.8497, 0.6294], ["O", 0.8733, 0.1694, 0.3168], ["Si", 0.1901, 0.3516, 0.631], ["Si", 0.9968, 0.2346, 0.3359], ["O", 0.0135, 0.8771, 0.0446], ["Si", 0.5757, 0.9414, 0.352], ["Si", 0.7079, 0.1397, 0.1179], ["O", 0.7932, 0.8342, 0.1234], ["Al", 0.2138, 0.741, 0.4097], ["O", 0.4364, 0.145, 0.0148], ["O", 0.6189, 0.8675, 0.7499], ["Si", 0.8011, 0.0422, 0.9491], ["N", 0.935, 0.7805, 0.2548], ["N", 0.9728, 0.7415, 0.8701], ["O", 0.3848, 0.2125, 0.363], ["O", 0.1129, 0.0166, 0.5626], ["Si", 0.6995, 0.7878, 0.6683], ["Si", 0.2949, 0.7307, 0.836], ["N", 0.2754, 0.8516, 0.5255], ["O", 0.5265, 0.686, 0.2366], ["O", 0.5041, 0.0156, 0.8509], ["O", 0.4099, 0.6802, 0.8868], ["Si", 0.3708, 0.3599, 0.8092], ["Si", 0.9061, 0.8488, 0.8077], ["N", 0.8975, 0.9403, 0.4739], ["O", 0.4654, 0.5414, 0.6116], ["O", 0.0482, 0.2067, 0.4515], ["N", 0.8766, 0.3357, 0.5372], ["O", 0.2856, 0.0964, 0.2133], ["O", 0.9728, 0.3619, 0.3362], ["O", 0.7967, 0.1103, 0.8419], ["Si", 0.1927, 0.1738, 0.1609], ["Si", 0.4773, 0.5672, 0.9056], ["O", 0.2398, 0.3835, 0.7569], ["O", 0.9198, 0.1326, 0.6173], ["O", 0.4809, 0.0204, 0.296], ["O", 0.6895, 0.2173, 0.5163], ["O", 0.0407, 0.528, 0.8467], ["N", 0.6335, 0.0794, 0.6805], ["O", 0.7766, 0.4376, 0.1824], ["Si", 0.7582, 0.9206, 0.4586], ["Si", 0.0338, 0.6702, 0.2118], ["O", 0.1303, 0.8824, 0.3829], ["N", 0.664, 0.4314, 0.6222], ["Si", 0.7791, 0.7751, 0.2437], ["O", 0.6806, 0.3011, 0.3223], ["Al", 0.9344, 0.1048, 0.187], ["O", 0.485, 0.3597, 0.4951], ["O", 0.9985, 0.5136, 0.4858], ["N", 0.3146, 0.8439, 0.7626], ["O", 0.1564, 0.4813, 0.6209], ["O", 0.4961, 0.8457, 0.3892], ["O", 0.2411, 0.6305, 0.7692], ["O", 0.4476, 0.7468, 0.6108], ["O", 0.7059, 0.8528, 0.5559], ["O", 0.0045, 0.6306, 0.6728], ["Si", 0.4759, 0.7161, 0.3596], ["Si", 0.9087, 0.4298, 0.44], ["Si", 0.076, 0.5824, 0.5674], ["Si", 0.068, 0.7652, 0.9768], ["O", 0.6528, 0.0655, 0.0071], ["N", 0.2176, 0.2297, 0.0485], ["O", 0.5104, 0.5691, 0.0312], ["Al", 0.9723, 0.9969, 0.6037], ["Si", 0.3097, 0.1695, 0.9594], ["N", 0.6553, 0.6627, 0.6436], ["Al", 0.7199, 0.1725, 0.3578], ["O", 0.0751, 0.2876, 0.6471], ["Al", 0.5323, 0.5658, 0.1645], ["O", 0.4729, 0.1582, 0.5433], ["O", 0.5511, 0.6469, 0.4427], ["O", 0.1495, 0.6652, 0.5092], ["Al", 0.9861, 0.8958, 0.3561], ["Si", 0.5483, 0.9748, 0.7272], ["O", 0.2826, 0.2914, 0.5507], ["Si", 0.6992, 0.1676, 0.7727], ["O", 0.6849, 0.0944, 0.2353], ["N", 0.8439, 0.1018, 0.0689], ["Si", 0.5409, 0.1122, 0.9339], ["O", 0.2814, 0.0394, 0.4166], ["O", 0.8369, 0.9219, 0.9103], ["O", 0.4509, 0.9573, 0.6382], ["O", 0.9526, 0.9736, 0.2296], ["Si", 0.9251, 0.8684, 0.1451], ["O", 0.5577, 0.4408, 0.2104], ["O", 0.8187, 0.785, 0.7296], ["O", 0.7526, 0.6473, 0.2399], ["Si", 0.6664, 0.3615, 0.2106], ["N", 0.7108, 0.869, 0.3297], ["Si", 0.8272, 0.5358, 0.2573], ["Al", 0.694, 0.5509, 0.7291], ["O", 0.3849, 0.4654, 0.8885], ["O", 0.8267, 0.5663, 0.7882], ["O", 0.1376, 0.6854, 0.2879], ["Si", 0.7449, 0.3216, 0.5978], ["O", 0.812, 0.5026, 0.3851], ["N", 0.0642, 0.1787, 0.2224], ["N", 0.201, 0.7988, 0.9346], ["O", 0.6679, 0.2637, 0.1105], ["Si", 0.9776, 0.2347, 0.5683]]}, "run_times": ["r²SCAN and HSE06 on the channel in our DFT code, 2 runs (3 to 12 atoms): 8 to 30 s each on 16 vCPUs (AMD EPYC, Intel Xeon).", "melt, quench and vibrations of the glass with PET-MAD, 6 runs (120 atoms): 2,501 to 3,074 s each on 4 vCPUs (AMD EPYC).", "r²SCAN relaxation of the glass in our DFT code, 6 runs (120 atoms): 108 to 483 s each on 16 vCPUs (AMD EPYC, Intel Xeon).", "levels of the glass in our DFT code, once with HSE06 and twice with dielectric-dependent PBE0, 6 runs (120 atoms): 172 to 740 s each on 16 vCPUs (AMD EPYC, Intel Xeon).", "melt and quench of the film with PET-MAD, 16 runs (148 atoms): 1,527 to 3,148 s each on 4 vCPUs (AMD EPYC, Intel Xeon).", "relaxation of the sheet on the film with PET-MAD and D3, 16 runs (184 atoms): 386 to 922 s each on 4 vCPUs (AMD EPYC, Intel Xeon).", "r²SCAN+rVV10 relaxation of the stack in our DFT code, 16 runs (184 atoms): 56 to 193 s each on 16 vCPUs (AMD EPYC, Intel Xeon)."]}